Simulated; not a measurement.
{"formula": "NaCm(CO3)2", "space_group": "Pmc2_1", "property": "refractive index and optical absorption", "method": {"name": "r²SCAN by independent particles, moved to HSE06's gap, without excitons, local fields, phonons or spin–orbit coupling", "program": "dft", "known_error": "We have no test on magnets, and in our tests on 54 other crystals with direct gaps over 1.2 eV, it missed the refractive index measured below the gap by 3% on average."}, "notes": ["Spin–orbit coupling, which is left out, narrows the band gap by an estimated 0.45 eV, and may move the onsets by as much.", "The onsets share the error of HSE06's gap. We have no test on such magnets, and in our tests on four magnetic dioxides of actinides HSE06 missed the measured gap by 0.3 eV on average.", "The remaining notes are on the crystal's structure and ground state.", "Nearly all the compounds of Cm from which the hull is built are copies of like elements' compounds, so a missing competing phase is likelier than usual.", "The gap in r²SCAN is typically 20 to 30% too narrow, by our tests.", "With spin–orbit coupling a gap in r²SCAN is usually too narrow, so it needn't be nearer the real one than the gap without.", "r²SCAN can choose the wrong magnetic order, or give one to a crystal that really has none."], "caution": "The crystal's structure or ground state is in some doubt; see the notes after the results.", "values": {"refractive_index_at_long_wavelengths": 1.7, "electronic_permittivity": 2.89, "refractive_index_at_589_nm": 1.72, "refractive_index_at_589_nm_by_polarisation": {"along a": 1.77, "along b": 1.74, "along c": 1.64}, "birefringence_at_long_wavelengths": 0.124, "birefringence_at_589_nm": 0.13, "abbe_number": 67, "onset_of_direct_absorption_at_1_per_μm_eV": 6.4, "onset_above_band_gap_eV": 0.13, "onset_of_direct_absorption_at_10_per_μm_eV": 7.1, "direct_absorption_at_589_nm_per_μm": 0, "efficiency_of_an_ideal_solar_cell_0.5_μm_thick_by_direct_absorption_percent": 0.0}, "structure": {"cell": {"a": 5.115, "b": 6.348, "c": 7.035}, "sites": [["Na", "2a", 0, 0.0219, 0], ["Cm", "2b", 0.5, 0.3657, 0.2989], ["C", "2a", 0, 0.4678, 0.9701], ["C", "2b", 0.5, 0.0854, 0.7153], ["O", "2a", 0, 0.3544, 0.3846], ["O", "2b", 0.5, 0.2699, 0.6367], ["O", "4c", 0.2207, 0.3787, 0.0065], ["O", "4c", 0.2869, 0.0112, 0.2525]], "relaxed_in": "r²SCAN", "starting_structure": "a guess, made by putting other elements into another crystal's structure, with its cell estimated from like compounds, by learned potentials and a fit to DFT's volumes"}, "ground_state": {"method": "r²SCAN", "program": "dft", "energy_above_hull_meV_per_atom": 0, "magnetic_order": "antiferromagnetic"}, "notes_on_the_results": {"notes": ["Every transition is moved up by 2.22 eV, which makes the least direct gap 6.31 eV, as in HSE06. The band gap in HSE06 is 6.27 eV, and without phonons nothing is absorbed between the two.", "The transition across r²SCAN's least direct gap is forbidden or nearly so: its Kane energy 2|p|²/m is under 0.01 eV. The first transition at that point whose mean Kane energy is 1 eV or more lies 2.41 eV higher.", "Some polarisation reaches 1 per μm at 6.35 eV, and at 6.44 eV all of them do, a spread of 0.09 eV. By axis, it is first reached at 6.35 eV along a, 6.44 eV along b and 6.41 eV along c.", "Up to 13 eV, the mean ε₂, smoothed by 0.1 eV, has peaks of 0.60 at 7.2 eV and 4.8 at 10.3 eV.", "In a magnet one shift for all transitions is crude, and those within an ion's own shell, which colour many such crystals, are missing. Local fields, which are strong in a molecule or a molecular ion, would lower the index most along its bonds, and can halve the birefringence, though they hardly changed a carbonate's. If p, d or f levels of Cm form a band edge, spin–orbit coupling mixes them, which can brighten a weak or forbidden transition, though not one that parity forbids, and can shrink the spread between polarisations. r²SCAN misplaces the f levels of Cm, so the transitions from or to them are unreliable.", "The remaining notes are on the crystal's structure and ground state.", "The ground state's band edges weren't searched for again with spin–orbit coupling, so its gap with that may be too wide."]}, "run_times": {"this_property": ["HSE06 single point with band energies (40 atoms, 18 k-points, bands at 6 k-points, spin-polarised): 7.0 min on 16 vCPUs (AMD EPYC).", "r²SCAN single point with independent-particle optics, 2 runs (40 atoms, 90 k-points, spin-polarised): 2.0 min (1 k-point for the optics, 112 empty bands) and 45 min (153 empty bands, k·p interpolation between the k-points) on 16 vCPUs (Intel Xeon).", "Together these used 14 vCPU-hours."]}}